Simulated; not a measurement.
{"formula": "NbCo4Cu", "space_group": "F-43m", "property": "magnetocrystalline anisotropy and orbital moments", "method": {"name": "r²SCAN with spin–orbit coupling, by second variation with a local stand-in for r²SCAN's exchange–correlation kernel in the spins' response", "program": "dft", "known_error": "We haven't tested its orbital moments against measurements."}, "notes": ["Orbital moments are means over a site's atoms, within atomic spheres, in second variation, and positive where parallel to the atom's spin.", "The finest k-mesh has 512 points, with 52 empty bands and a smearing of 0.1 eV.", "The remaining notes are on the crystal's structure and ground state.", "r²SCAN puts the magnetic metals Cr, Fe and Co too low in energy beside many of their compounds, so one that has been made can seem unstable, most of all where that element is among its competing phases.", "r²SCAN can give a metal moments that are too large, or that the real one lacks, and can choose the wrong order."], "values": {"anisotropy_constant_MJ_per_m3": null, "spin_magnetisation_T": 0.89, "orbital_moments_μB": {"spins along a": {"Nb": -0.016, "Co": 0.072, "Cu": 0.005}}}, "structure": {"cell": {"a": 6.632}, "sites": [["Nb", "4a", 0, 0, 0], ["Co", "16e", 0.625, 0.625, 0.625], ["Cu", "4c", 0.25, 0.25, 0.25]], "relaxed_in": "r²SCAN", "starting_structure": "a calculated one from the Alexandria database"}, "ground_state": {"method": "r²SCAN", "program": "dft", "energy_above_hull_meV_per_atom": 62, "magnetic_order": "ferrimagnetic"}, "notes_on_the_results": {"notes": ["Spin–orbit coupling is added to the collinear state by second variation. In r²SCAN the spin moments within atomic spheres are Nb −0.56, Co 1.71, Cu −0.06 μB.", "The crystal and its order are cubic, so to second order in the coupling no direction is favoured. The fourth-order constant that is left isn't calculated. In a metal it is usually some hundredths of a MJ/m³, but can be much more where an atom has a large orbital moment."]}, "run_times": {"this_property": ["r²SCAN single point with force-theorem magnetic anisotropy (6 atoms, 8×8×8 k-mesh, spin-polarised): 97 s on 4 vCPUs (Intel Xeon)."]}}